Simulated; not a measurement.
{"formula": "AgCuF5", "space_group": "C2/m", "property": "Bader charges", "method": {"name": "r²SCAN+U+rVV10 (U = 3 eV on Cu), with Bader's analysis of the density", "program": "our DFT code", "known_error": "In our tests on over 100 crystals, our DFT code's and VASP's mean charges of an element differed by 0.01 e in the median, and by about 0.3 e at most, in perchlorates, where our DFT code's match a calculation with all the electrons."}, "notes": ["A Bader charge is not an oxidation state: in a salt it's usually smaller, and in an alloy it also counts how the atoms share the space.", "Our own script averages the atoms' charges, and gives any maximum of the density on a bond between two like atoms of a non-metal or metalloid to those atoms.", "The remaining notes are on the crystal's structure and ground state.", "r²SCAN+U+rVV10 can choose the wrong magnetic order, or give one to a crystal that really has none.", "Where Cu is beyond divalent, the gap and the moments can be false: r²SCAN with a U gave both to LaCuO₃, whose films are paramagnetic metals (Wang et al., arXiv:2504.07369, 2025).", "With a U, an order of the d orbitals can distort a crystal far more than it really does."], "caution": "The crystal's structure or ground state is in some doubt; see the notes after the results.", "values": {"mean_charges_e": {"Ag": 1.34, "Cu": 1.75, "F": -0.62}, "mean_basin_volumes_Å3": {"Ag": 16.8, "Cu": 7.1, "F": 14.1}}, "structure": {"cell": {"a": 10.616, "b": 5.586, "c": 7.148, "beta": 110.71}, "sites": [["Ag", "4i", 0.3634, 0, 0.1817], ["Cu", "2a", 0, 0, 0], ["Cu", "2c", 0, 0, 0.5], ["F", "4i", 0.0634, 0, 0.2825], ["F", "8j", 0.1291, 0.2403, 0.6152], ["F", "8j", 0.1298, 0.2389, 0.0187]], "relaxed_in": "r²SCAN+U+rVV10 (U = 3 eV on Cu)", "starting_structure": "a calculated one from the Alexandria database"}, "ground_state": {"method": "r²SCAN+U+rVV10", "program": "our DFT code", "energy_above_hull_meV_per_atom": 42, "magnetic_order": "ferrimagnetic"}, "notes_on_the_results": {"notes": ["The basins leave out 5% of the cell, where the density is under 0.001 electrons per bohr³.", "The remaining notes are on the crystal's structure and ground state.", "The crystal's relaxation began in space group Cmcm with 14 atoms in the primitive cell, and didn't keep that symmetry.", "Another structure of this formula, one built by analogy with a form of CuAuF₅, in space group P-1, lies 33 meV per atom below the crystal.", "The crystal has moments on Ag, which has no U, and in our tests on such compounds so narrow a gap in r²SCAN+U+rVV10 was typically a seventh of HSE06's."]}, "run_times": {"this_property": ["Our DFT code, r²SCAN+U+rVV10 single point with Bader charges (28 atoms, 120 k-points, spin-polarised): 91 s on 16 vCPUs (AMD EPYC)."]}}